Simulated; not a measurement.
{"series": "Crystals in I4/mmm with 2 Ag, 1 Ba and 2 X in the primitive cell: Hall coefficients", "what_changes": "the element X, and at times its site or the structure's type", "about": "These values are gathered from the members' own records, and the series may have further members that aren't given here. A pair of members is compared in the methods that have both. The methods disagree on it if two put it in opposite orders, each by more than any stated margin, and it's otherwise too close to tell if one is within that margin. Signs are counted likewise. A percentage is null where the mean size is within the margin. Agreement between methods doesn't show that they're right.", "quantities": [{"quantity": "the mean weak-field Hall coefficient at 295 K, for equal mean free paths, in 1e-10 m³/C", "methods_and_checks": ["Plane-wave PAW DFT, on perfect crystals at zero pressure, some of which may really be disordered, or stable only at another pressure or temperature. The main method is r²SCAN. Every method takes the main one's 0 K lattice. The transport is semiclassical, and the scattering isn't calculated: all states are assumed to have equal paths. The mean is a third of the Hall tensor's trace, and is negative for electrons. Our Hall coefficients missed their lab check, which was fixed beforehand for equal paths. In 15 nonmagnetic compounds at room temperature, two of them silicides and none an aluminide, the main method's differed from the measured ones by a median 59%, with one sign wrong, and 5 of 14 elements' signs were wrong too. For equal times the compounds' differed by 57%, with no sign wrong. With the phonons' own scattering they differed by 39%, with no sign wrong, in the 14 that gave a value. Most of the measurements are of films or were read off figures, and three doubtful ones were left out. Other studies of three of our worst misses, which we looked for only afterwards, differ from those used by up to tenfold and lie nearer to ours, so these figures may overstate our errors up to twofold."], "members": [{"member": "BaAg2Ge2 (I4/mmm)", "note": "In HSE06 the program warned of a possible lower state, with a gap or unpaired spins, though true metals can get that warning too. None was searched for. In r²SCAN its bands' parts of the mean Hall coefficient for equal paths nearly cancel, so unequal scattering could change even its sign.", "r²SCAN": 0.321, "PBEsol": 0.294, "LAK": 0.309, "HSE06": 0.323, "r²SCAN with spin–orbit coupling": 0.325}, {"member": "BaAg2As2 (I4/mmm)", "note": "The mean Hall coefficient's sign depends on the scattering: r²SCAN's for equal paths is the opposite of that for equal times, and so may be wrong. In r²SCAN its bands' parts of the mean Hall coefficient for equal paths nearly cancel, so unequal scattering could change even its sign.", "r²SCAN": -6.7, "PBEsol": -0.473, "LAK": -7.85, "HSE06": -8.7, "r²SCAN with spin–orbit coupling": -7.32}, {"member": "BaAg2Sn2 (I4/mmm)", "note": "In HSE06 the program warned of a possible lower state, with a gap or unpaired spins, though true metals can get that warning too. None was searched for. In r²SCAN its bands' parts of the mean Hall coefficient for equal paths nearly cancel, so unequal scattering could change even its sign.", "r²SCAN": 0.436, "PBEsol": 0.426, "LAK": 0.486, "HSE06": 0.442, "r²SCAN with spin–orbit coupling": 0.466}], "agreement": {"margin": 0.05, "all methods": {"on_each_member's_sign": {"agree": 3, "disagree": 0}, "on_each_pair's_order": {"agree": 3, "disagree": 0}}, "PBEsol against r²SCAN": {"on_each_member's_sign": {"agree": 3, "disagree": 0}, "on_each_pair's_order": {"agree": 3, "disagree": 0}, "mean_difference": 2.06, "mean_absolute_difference_as_percent_of_the_mean_size": 84.0, "mean_absolute_difference_in_changes_between_members_as_percent_of_their_mean_size": 87.6}, "LAK against r²SCAN": {"on_each_member's_sign": {"agree": 3, "disagree": 0}, "on_each_pair's_order": {"agree": 3, "disagree": 0}, "mean_difference": -0.371, "mean_absolute_difference_as_percent_of_the_mean_size": 16.3, "mean_absolute_difference_in_changes_between_members_as_percent_of_their_mean_size": 16.8}, "HSE06 against r²SCAN": {"on_each_member's_sign": {"agree": 3, "disagree": 0}, "on_each_pair's_order": {"agree": 3, "disagree": 0}, "mean_difference": -0.664, "mean_absolute_difference_as_percent_of_the_mean_size": 26.9, "mean_absolute_difference_in_changes_between_members_as_percent_of_their_mean_size": 28.1}, "r²SCAN with spin–orbit coupling against r²SCAN": {"on_each_member's_sign": {"agree": 3, "disagree": 0}, "on_each_pair's_order": {"agree": 3, "disagree": 0}, "mean_difference": -0.195, "mean_absolute_difference_as_percent_of_the_mean_size": 8.8, "mean_absolute_difference_in_changes_between_members_as_percent_of_their_mean_size": 9.1}}}, {"quantity": "the mean weak-field Hall coefficient at 295 K, for equal relaxation times, in 1e-10 m³/C", "methods_and_checks": ["Plane-wave PAW DFT, on perfect crystals at zero pressure, some of which may really be disordered, or stable only at another pressure or temperature. The main method is r²SCAN. Every method takes the main one's 0 K lattice. The transport is semiclassical, and the scattering isn't calculated: all states are assumed to have equal times. The mean is a third of the Hall tensor's trace, and is negative for electrons. Our Hall coefficients missed their lab check, which was fixed beforehand for equal paths. In 15 nonmagnetic compounds at room temperature, two of them silicides and none an aluminide, the main method's differed from the measured ones by a median 59%, with one sign wrong, and 5 of 14 elements' signs were wrong too. For equal times the compounds' differed by 57%, with no sign wrong. With the phonons' own scattering they differed by 39%, with no sign wrong, in the 14 that gave a value. Most of the measurements are of films or were read off figures, and three doubtful ones were left out. Other studies of three of our worst misses, which we looked for only afterwards, differ from those used by up to tenfold and lie nearer to ours, so these figures may overstate our errors up to twofold."], "members": [{"member": "BaAg2Ge2 (I4/mmm)", "note": "In HSE06 the program warned of a possible lower state, with a gap or unpaired spins, though true metals can get that warning too. None was searched for. In r²SCAN its bands' parts of the mean Hall coefficient for equal paths nearly cancel, so unequal scattering could change even its sign.", "r²SCAN": 0.107, "PBEsol": 0.46, "LAK": -0.087, "HSE06": 0.025, "r²SCAN with spin–orbit coupling": 0.143}, {"member": "BaAg2As2 (I4/mmm)", "note": "The mean Hall coefficient's sign depends on the scattering: r²SCAN's for equal paths is the opposite of that for equal times, and so may be wrong. In r²SCAN its bands' parts of the mean Hall coefficient for equal paths nearly cancel, so unequal scattering could change even its sign.", "r²SCAN": 9.27, "PBEsol": 9.01, "LAK": 19.2, "HSE06": 20.2, "r²SCAN with spin–orbit coupling": 8.23}, {"member": "BaAg2Sn2 (I4/mmm)", "note": "In HSE06 the program warned of a possible lower state, with a gap or unpaired spins, though true metals can get that warning too. None was searched for. In r²SCAN its bands' parts of the mean Hall coefficient for equal paths nearly cancel, so unequal scattering could change even its sign.", "r²SCAN": 1.4, "PBEsol": 1.65, "LAK": 1.15, "HSE06": 1.27, "r²SCAN with spin–orbit coupling": 1.37}], "agreement": {"margin": 0.05, "all methods": {"on_each_member's_sign": {"agree": 2, "disagree": 1}, "on_each_pair's_order": {"agree": 3, "disagree": 0}}, "PBEsol against r²SCAN": {"on_each_member's_sign": {"agree": 3, "disagree": 0}, "on_each_pair's_order": {"agree": 3, "disagree": 0}, "mean_difference": 0.114, "mean_absolute_difference_as_percent_of_the_mean_size": 8.0, "mean_absolute_difference_in_changes_between_members_as_percent_of_their_mean_size": 6.7}, "LAK against r²SCAN": {"on_each_member's_sign": {"agree": 2, "disagree": 1}, "on_each_pair's_order": {"agree": 3, "disagree": 0}, "mean_difference": 3.16, "mean_absolute_difference_as_percent_of_the_mean_size": 96.3, "mean_absolute_difference_in_changes_between_members_as_percent_of_their_mean_size": 111.1}, "HSE06 against r²SCAN": {"on_each_member's_sign": {"agree": 2, "disagree": 0, "too_close_to_tell": 1}, "on_each_pair's_order": {"agree": 3, "disagree": 0}, "mean_difference": 3.57, "mean_absolute_difference_as_percent_of_the_mean_size": 103.4, "mean_absolute_difference_in_changes_between_members_as_percent_of_their_mean_size": 120.7}, "r²SCAN with spin–orbit coupling against r²SCAN": {"on_each_member's_sign": {"agree": 3, "disagree": 0}, "on_each_pair's_order": {"agree": 3, "disagree": 0}, "mean_difference": -0.345, "mean_absolute_difference_as_percent_of_the_mean_size": 10.3, "mean_absolute_difference_in_changes_between_members_as_percent_of_their_mean_size": 11.7}}}, {"quantity": "the transverse magnetoresistance at 295 K, in 10 T and for a path of 10 nm, in %", "methods_and_checks": ["Plane-wave PAW DFT, on perfect crystals at zero pressure, some of which may really be disordered, or stable only at another pressure or temperature. The main method is r²SCAN. Every method takes the main one's 0 K lattice. The transport is semiclassical, and the scattering isn't calculated: all states are assumed to have equal paths. It's a mean over three axes at right angles, and has no lab check."], "members": [{"member": "BaAg2Ge2 (I4/mmm)", "note": "In HSE06 the program warned of a possible lower state, with a gap or unpaired spins, though true metals can get that warning too. None was searched for.", "r²SCAN": 0.68, "PBEsol": 0.78, "LAK": 0.62, "HSE06": 0.65, "r²SCAN with spin–orbit coupling": 0.67}, {"member": "BaAg2As2 (I4/mmm)", "r²SCAN": 2.0, "PBEsol": 2.4, "LAK": 2.1, "HSE06": 2.1, "r²SCAN with spin–orbit coupling": 1.9}, {"member": "BaAg2Sn2 (I4/mmm)", "note": "In HSE06 the program warned of a possible lower state, with a gap or unpaired spins, though true metals can get that warning too. None was searched for.", "r²SCAN": 0.85, "PBEsol": 0.89, "LAK": 0.82, "HSE06": 0.85, "r²SCAN with spin–orbit coupling": 0.71}], "agreement": {"margin": 0.01, "all methods": {"on_each_member's_sign": {"agree": 3, "disagree": 0}, "on_each_pair's_order": {"agree": 3, "disagree": 0}}, "PBEsol against r²SCAN": {"on_each_member's_sign": {"agree": 3, "disagree": 0}, "on_each_pair's_order": {"agree": 3, "disagree": 0}, "mean_difference": 0.18, "mean_absolute_difference_as_percent_of_the_mean_size": 15.3, "mean_absolute_difference_in_changes_between_members_as_percent_of_their_mean_size": 27.3}, "LAK against r²SCAN": {"on_each_member's_sign": {"agree": 3, "disagree": 0}, "on_each_pair's_order": {"agree": 3, "disagree": 0}, "mean_difference": 0.00333, "mean_absolute_difference_as_percent_of_the_mean_size": 5.4, "mean_absolute_difference_in_changes_between_members_as_percent_of_their_mean_size": 12.1}, "HSE06 against r²SCAN": {"on_each_member's_sign": {"agree": 3, "disagree": 0}, "on_each_pair's_order": {"agree": 3, "disagree": 0}, "mean_difference": 0.0233, "mean_absolute_difference_as_percent_of_the_mean_size": 3.7, "mean_absolute_difference_in_changes_between_members_as_percent_of_their_mean_size": 9.8}, "r²SCAN with spin–orbit coupling against r²SCAN": {"on_each_member's_sign": {"agree": 3, "disagree": 0}, "on_each_pair's_order": {"agree": 3, "disagree": 0}, "mean_difference": -0.0833, "mean_absolute_difference_as_percent_of_the_mean_size": 7.1, "mean_absolute_difference_in_changes_between_members_as_percent_of_their_mean_size": 9.8}}}]}